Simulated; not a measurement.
{"formula": "Y2Au4In3", "space_group": "P-3m1", "property": "plasma frequency and Fermi velocity", "method": {"name": "r²SCAN", "program": "The DFT code and BoltzTraP2 26.3.1", "known_error": "In our tests on 28 metals, its plasma frequencies missed the measured ones by 13% in the median and were mostly too high, most of all in the magnets Fe and FeSn, at 1.7 and 2.6 times the measured."}, "notes": ["BoltzTraP2 interpolated the bands from 2356 irreducible k-points. The sums over the Fermi surface are at 300 K, without spin–orbit coupling. The plasma frequency is Drude's, unscreened. All electrons are taken to have one mean free path λ, which isn't calculated. Correlations that make electrons heavier are left out."], "values": {"plasma_frequency_eV": 4.67, "rms_fermi_velocity_1e5_m_per_s": 6.96, "resistivity_times_mean_free_path_1e-16_ohm_m2": 17.0, "lowest_plasma_frequency_eV": 4.61, "highest_plasma_frequency_eV": 4.77, "resistivity_times_mean_free_path_along_best_axis_1e-16_ohm_m2": 16.0, "resistivity_times_mean_free_path_along_worst_axis_1e-16_ohm_m2": 17.6}, "structure": {"cell": {"a": 4.872, "c": 9.486}, "sites": [["Y", "2d", "1/3", "2/3", 0.2166], ["Au", "2c", 0, 0, 0.3389], ["Au", "2d", "1/3", "2/3", 0.9053], ["In", "1a", 0, 0, 0], ["In", "2d", "1/3", "2/3", 0.5817]], "relaxed_in": "r²SCAN", "starting_structure": "a calculated one from the Alexandria database"}, "ground_state": {"method": "r²SCAN", "program": "dft", "energy_above_hull_meV_per_atom": 74, "magnetic_order": "none"}, "notes_on_the_results": {"notes": ["The plasma frequency is 4.61 eV in the ab plane and 4.77 along c, with a root mean square of 4.67. On their own k-mesh, these sums have 0.37 states per eV and atom at the Fermi level.", "The resistivity times λ is 17.6 × 10⁻¹⁶ Ω m² in the ab plane and 16.0 along c, with a harmonic mean of 17.0."]}, "run_times": {"this_property": ["r²SCAN single point with band energies (9 atoms, 243 k-points, bands at 54 k-points): 26 s on 4 vCPUs (Intel Xeon).", "r²SCAN single point with band energies, 9 runs (9 atoms, 243 k-points): from 12 s (bands at 352 k-points) to 52 s (bands at 1,178 k-points) on 16 vCPUs, summing to 3.9 min.", "BoltzTraP2, band interpolation and Boltzmann transport, 5 runs (9 atoms, 8 bands): from 6 s (54 irreducible k-points) to 45 s (2,356 irreducible k-points) on 4 vCPUs (AMD EPYC), summing to 81 s.", "Together these used 69 vCPU-minutes."]}}